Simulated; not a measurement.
{"title": "Further dissociation, on bare Pt(111): first SiH₂Cl₂ dissociates at its bond to Cl; and in this step the fragment gives Cl to the face", "sort": "further dissociation", "process": "Steps of this sort occur in chemical vapour and atomic layer deposition. These molecules and this surface are one of many combinations that were calculated for comparison, and need not be a working process.", "equation": "SiH₂Cl* → SiH₂* + Cl*", "notation": "A star marks what is bound to the surface.", "surface": "bare Pt(111), carrying the product of SiH₂Cl₂ → SiH₂Cl* + Cl*. Its Si atom is bonded to one Pt of the face's own", "molecules": ["SiH₂Cl₂, dichlorosilane (DCS)"], "series": [{"series": "on several surfaces: first SiH₂Cl₂ dissociates at its bond to Cl; and in this step the fragment gives Cl to the face", "what_changes": "the surface", "here": "bare Pt(111)"}, {"series": "on bare Pt(111): SiH₂Cl₂ loses one Cl after another, the first as it arrives from the gas", "what_changes": "the number of ligands already lost", "here": 1}], "method": {"slab": "The slab was cut from the bulk crystal, with 4 atomic layers. The lowest 2 are held at the bulk's places. The cell has r²SCAN+rVV10's own lattice constants. For this record DFT relaxed all but the 32 held atoms of the slab's 69 (Pt₆₄SiH₂Cl₂), in a periodic cell of 11.10 by 11.10 Å at 120° (1.07 nm²) that is 22.5 Å high.", "dft": "Plane-wave PAW DFT in our DFT code, with a cutoff of 570 eV (around which the plane waves fade out), a 3×3 mesh of k-points centred on Γ, Gaussian smearing of 0.2 eV and a dipole correction. Structures were converged on r²SCAN+rVV10's own forces, to 0.03 eV/Å unless a doubt says otherwise, by our optimiser, in which a learned potential only chooses the next point. Each energy is then a single point with a search for lower electronic states, magnetic ones included. The values in rev-vdW-DF2 and RPBE are such single points on r²SCAN+rVV10's structures, and not those methods' own minima or saddles. RPBE has no dispersion term, so can put a state that dispersion binds, as it does a large adsorbed molecule, far too high.", "search": "Paths were searched with the potential PET-MAD (PET-MAD-S 1.6, learned from r²SCAN without spin), with D3(BJ) added. From 3 choices of reacting atoms it relaxed 224 poses with the bonds half made, tried to climb from 32 of them to saddles, and drove the bonds from 20 other starts, and found 23 paths, repeats included. The choices were of these sorts: towards a Pt atom bonded to one Cl and nine Pt; towards a Pt atom bonded to nine Pt and one Si; towards a Pt atom bonded to nine Pt. A second learned potential made 155 further searches for saddles. 8 of the lowest paths were then tried in DFT. The record gives one that runs downhill from the gas if there is one, and otherwise the lowest, preferring those without side reactions. Each saddle has a negative curvature in DFT, and was followed down on both sides. A lower path, or another reaction altogether, may exist.", "zero_point_terms": "They are harmonic, from the vibrations of 6 atoms at and around the reacting bonds, with all the others held. Each is for r²SCAN+rVV10's own states, and needn't suit a method whose value is between others.", "warnings": "The optimiser's points go through the program's interface for dynamics, which can warn of a trajectory's energy whenever the search jumps to an unrelated structure. A real change of electronic state at a given structure shows against its single point, and is then listed as a doubt."}, "known_errors": ["This sort of step hasn't been checked against measurements. Where 17 of our saddles' energies from the gas were set against experiments, mostly for small molecules on silicon and metals, r²SCAN+rVV10 was off by 0.38 eV on average (70% of their mean size), and too low in 16. On the same structures the error was 0.30 eV (55%) in rev-vdW-DF2, 0.28 eV (51%) in RPBE.", "In 97 random steps of this kind, searched with one potential, a second search with twice the tries found a path more than 0.1 eV lower, or one with no barrier, in 16, where barriers averaged 0.9 eV. Three slower ones hadn't ended, and neither search can find a mechanism that wasn't among its routes.", "On our structures, mostly of non-metals, VASP's single points repeated 133 of r²SCAN+rVV10's barriers to 0.008 eV on average (1% of their mean size), and 159 reaction energies to 0.012 eV (1%). A finer k-mesh moved such values by under 0.01 eV on average (under 1%), and by 0.17 eV at most.", "Energies are electronic ones, extrapolated to no smearing, with no zero-point, thermal or entropy terms and no spin–orbit coupling. They hold for this slab and coverage, and the slab's size wasn't varied for this case."], "doubts": ["Some of these results are doubtful; see the notes after them."], "reacting_bonds": {"site_and_mechanism": "towards a Pt atom bonded to nine Pt and one Si", "bonds_to_break": ["Si65–Cl69"], "pairs_that_the_search_drew_together": ["Cl69–Pt64"]}, "outcome": "One saddle was found on the path.", "values": [{"quantity": "barrier", "definition": "The energy of the saddle less that of the surface before the step.", "eV": {"r²SCAN+rVV10": 0.41, "rev-vdW-DF2": 0.42, "RPBE": 0.54}, "agreement": "The slab's 2 methods with dispersion span 0.01 eV, or 2% of r²SCAN+rVV10's value.", "zero_point_term_to_add_eV": {"r²SCAN+rVV10": -0.03}}, {"quantity": "reverse barrier", "definition": "The energy of the saddle less that of the path's end.", "eV": {"r²SCAN+rVV10": 0.34, "rev-vdW-DF2": 0.29, "RPBE": 0.34}, "agreement": "The slab's 2 methods with dispersion span 0.05 eV, or 15% of r²SCAN+rVV10's value.", "zero_point_term_to_add_eV": {"r²SCAN+rVV10": 0.01}}, {"quantity": "reaction energy", "definition": "The energy of the path's end less that of the surface before the step. It's negative where the step releases energy. The product is the minimum in which this path ends, and may not be the lowest.", "eV": {"r²SCAN+rVV10": 0.06, "rev-vdW-DF2": 0.12, "RPBE": 0.19}, "agreement": "The slab's 2 methods with dispersion agree on the sign, and span 0.06 eV. RPBE, without dispersion, has the same sign as r²SCAN+rVV10.", "zero_point_term_to_add_eV": {"r²SCAN+rVV10": -0.03}}, {"quantity": "reaction energy to the lowest product found", "definition": "The same equation's energy, to the lowest product of a separate search over sites and conformers, which a learned potential proposed and DFT relaxed. No path to that product was calculated. This case's series take this value. Its route or site, before it relaxed: towards a Pt atom bonded to one Cl and nine Pt. In it Si65 is bonded to H66, H67, Pt52, Pt64 and Pt49; Cl69 is bonded to Pt58, Pt59 and Pt63. It's the lower of the two in r²SCAN+rVV10, but in RPBE the product of the plain reaction energy lies lower.", "eV": {"r²SCAN+rVV10": -0.05, "rev-vdW-DF2": 0.09, "RPBE": 0.32}, "agreement": "The slab's 2 methods with dispersion disagree on the sign, and span 0.14 eV. RPBE, without dispersion, has the opposite sign to r²SCAN+rVV10."}], "rate_constants": {"about": "log₁₀ of rates in s⁻¹ over one saddle at one site, by harmonic transition-state theory. Each takes its method's energies, and r²SCAN+rVV10's quantum vibrations of the atoms that the zero-point terms cover, with those under 50 cm⁻¹ raised to that. The spread is that of the methods with dispersion. It isn't the whole error, since tunnelling, other paths, anharmonic motion and the other atoms' entropy are left out. None is given where a barrier is too low for the theory, or from a molecule that the method binds by under 3kT. They haven't been checked against measurements, and aren't rates of growth or etching.", "tables": [{"of": "From the surface before the step over the saddle.", "rates": [{"celsius": 100, "log10_per_second": {"r²SCAN+rVV10": 7.1, "rev-vdW-DF2": 7.0, "RPBE": 5.4}, "spread_in_decades": 0.1}, {"celsius": 200, "log10_per_second": {"r²SCAN+rVV10": 8.3, "rev-vdW-DF2": 8.1, "RPBE": 6.9}, "spread_in_decades": 0.2}, {"celsius": 300, "log10_per_second": {"r²SCAN+rVV10": 9.0, "rev-vdW-DF2": 8.9, "RPBE": 7.8}, "spread_in_decades": 0.1}, {"celsius": 400, "log10_per_second": {"r²SCAN+rVV10": 9.5, "rev-vdW-DF2": 9.4, "RPBE": 8.5}, "spread_in_decades": 0.1}]}, {"of": "Backwards from the path's end over the saddle.", "rates": [{"celsius": 100, "log10_per_second": {"r²SCAN+rVV10": 7.5, "rev-vdW-DF2": 8.1, "RPBE": 7.5}, "spread_in_decades": 0.6}, {"celsius": 200, "log10_per_second": {"r²SCAN+rVV10": 8.5, "rev-vdW-DF2": 9.0, "RPBE": 8.5}, "spread_in_decades": 0.5}, {"celsius": 300, "log10_per_second": {"r²SCAN+rVV10": 9.2, "rev-vdW-DF2": 9.6, "RPBE": 9.1}, "spread_in_decades": 0.4}, {"celsius": 400, "log10_per_second": {"r²SCAN+rVV10": 9.6, "rev-vdW-DF2": 10.0, "RPBE": 9.6}, "spread_in_decades": 0.4}]}]}, "states": {"about": "All of these are r²SCAN+rVV10's, unless a key names another method. An atom's number is its place in the cell, and a bonded neighbour is any atom within about 1.3 times the sum of the covalent radii, which at a saddle can be a mere contact. Energies count from the surface before the step, with any arriving gas far away. An imaginary wavenumber is from DFT's curvature along a direction that the optimiser's model gave, so its size is a lower limit. Stiff vibrations are the harmonic ones above 1300 cm⁻¹, of the atoms around the reacting bonds alone. A d band's centre is taken from 10 eV below the Fermi level to 5 eV above. The dipole is the whole cell's, and is positive where its positive end is on top.", "in_order": [{"state": "the surface before the step", "is": "a minimum", "energy_eV": 0.0, "lengths_Å": {"Si65–Cl69": 2.15, "Cl69–Pt64": 3.56}, "stiff_vibrations_per_cm": [2205, 2220], "bonded_neighbours_Å": {"Pt64": "Si65 2.26, 9 Pt at 2.72 to 2.89", "Si65": "H67 1.48, H66 1.48, Cl69 2.15, Pt64 2.26", "Cl69": "Si65 2.15, Pt63 2.59"}, "bader_charges_e": {"Pt64": -0.66, "Si65": 2.68, "Cl69": -0.66}, "work_function_eV": 5.39, "d_band_centres_from_the_fermi_level_eV": {"Pt64": -3.1}, "dipole_e_Å": 0.25}, {"state": "the path's start", "is": "a minimum", "energy_eV": -0.01, "lengths_Å": {"Si65–Cl69": 2.15, "Cl69–Pt64": 2.6}, "other_bonds_since_the_reactants": "Pt49–Si65 formed, and Pt63–Cl69 and Pt64–Si65 parted"}, {"state": "the saddle", "is": "a saddle", "energy_eV": 0.41, "lengths_Å": {"Si65–Cl69": 2.74, "Cl69–Pt64": 2.41}, "imaginary_wavenumber_per_cm": 99, "stiff_vibrations_per_cm": [2191, 2206], "bonded_neighbours_Å": {"Pt64": "Si65 2.38, Cl69 2.41, 9 Pt at 2.74 to 2.96", "Si65": "H67 1.48, H66 1.48, Pt49 2.29, Pt64 2.38", "Cl69": "Pt64 2.41"}, "bader_charges_e": {"Pt64": -0.27, "Si65": 2.5, "Cl69": -0.41}, "work_function_eV": 5.54, "dipole_e_Å": 0.16, "other_bonds_since_the_reactants": "Pt49–Si65 formed, and Pt63–Cl69 parted"}, {"state": "the path's end", "is": "a minimum", "energy_eV": 0.06, "lengths_Å": {"Si65–Cl69": 4.37, "Cl69–Pt64": 3.71}, "stiff_vibrations_per_cm": [2164, 2173], "bonded_neighbours_Å": {"Pt64": "Si65 2.31, 9 Pt at 2.73 to 2.87", "Si65": "H66 1.49, H67 1.49, Pt64 2.31, Pt49 2.31", "Cl69": "Pt59 2.30"}, "bader_charges_e": {"Pt64": -0.5, "Si65": 2.49, "Cl69": -0.39}, "work_function_eV": 5.71, "dipole_e_Å": 0.06, "other_bonds_since_the_reactants": "Pt49–Si65 and Pt59–Cl69 formed, and Pt63–Cl69 parted"}]}, "structures": {"about": "Positions in Å of the reacting groups and the atoms that hold them, with the vacuum along +z. The slab is periodic in its plane, so two bonded atoms may be printed a cell apart. The minima and saddles are r²SCAN+rVV10's.", "the path's start": "Pt49 11.10 6.40 12.95; Pt59 8.35 1.55 12.76; Pt64 9.75 3.96 12.87; Si65 10.87 6.09 15.18; H66 10.00 7.05 15.89; H67 12.13 5.87 15.93; Cl69 9.83 4.23 15.45", "the saddle": "Pt49 11.15 6.47 12.93; Pt59 8.37 1.52 12.75; Pt64 9.78 3.97 13.00; Si65 10.44 5.37 14.81; H66 9.35 5.97 15.62; H67 11.50 4.85 15.71; Cl69 9.20 2.95 15.12", "the path's end": "Pt49 11.11 6.44 12.96; Pt59 8.38 1.59 12.85; Pt64 9.74 4.00 12.93; Si65 10.46 5.17 14.77; H66 9.42 5.75 15.67; H67 11.52 4.57 15.63; Cl69 8.45 1.32 15.13"}, "notes_on_the_results": {"doubts": ["The program warned of the electronic state or energy of the lowest product (unconfirmed nonmagnetic state).", "The program warned of the electronic state or energy of the surface before the step (unconfirmed nonmagnetic state).", "The program warned of the electronic state or energy of the path's start (unconfirmed nonmagnetic state).", "The program warned of the electronic state or energy of the saddle (unconfirmed nonmagnetic state).", "The program warned of the electronic state or energy of the path's end (unconfirmed nonmagnetic state)."]}, "run_times": ["search for the lowest product with the learned potential PET-MAD and D3(BJ), 2 runs (69 atoms): 221 to 241 s each on 16 vCPUs (Intel Xeon).", "first guesses at the step's saddles with the learned potential PET-MAD and D3(BJ), 2 runs (69 atoms): 301 to 319 s each on 16 vCPUs (AMD EPYC).", "relaxations with a learned potential, and not DFT, 2 runs (69 atoms): 18 to 37 s each on one shared H100.", "r²SCAN+rVV10 relaxation in our DFT code, with the learned potential PET-MAD choosing the steps, 7 runs (64 to 69 atoms): 132 to 434 s each on 16 vCPUs (AMD EPYC, Intel Xeon).", "r²SCAN+rVV10 single point in our DFT code, with a search for lower electronic states, 10 runs (64 to 69 atoms): 1,273 to 5,246 s each on 16 vCPUs (AMD EPYC, AMD EPYC 9755, Intel Xeon, Intel Xeon 6975P-C).", "r²SCAN+rVV10 relaxation of a molecule in our DFT code, with the learned potential PET-MAD choosing the steps (5 atoms): 64 s on 8 vCPUs (Intel Xeon).", "r²SCAN+rVV10 single point of a molecule in our DFT code, with a search for lower electronic states (5 atoms): 44 s on 8 vCPUs (Intel Xeon).", "search for the step's paths with the learned potential PET-MAD and D3(BJ) (69 atoms): 1,131 s on 16 vCPUs (AMD EPYC).", "searches for saddles and their ends with a learned potential, and not DFT, 3 runs (69 atoms): 16 to 71 s each on one shared H100.", "turning groups about their bonds, with no energies: 3 s on 4 vCPUs (Intel Xeon).", "checks of the proposed structures with the learned potential PET-MAD and D3(BJ), 2 runs (69 atoms): 17 to 51 s each on 8 vCPUs (AMD EPYC, Intel Xeon).", "r²SCAN+rVV10 search for saddles and their ends in our DFT code, with the learned potential PET-MAD choosing the steps (69 atoms): 7,487 s on 16 vCPUs (Intel Xeon).", "rev-vdW-DF2 single point in our DFT code, with a search for lower electronic states, 2 runs (69 atoms): 313 to 623 s each on 16 vCPUs (AMD EPYC, Intel Xeon).", "RPBE single point in our DFT code, with a search for lower electronic states, 2 runs (69 atoms): 384 to 497 s each on 16 vCPUs (Intel Xeon, Intel Xeon 6975P-C).", "rev-vdW-DF2 single points on 2 structures in our DFT code, with a search for lower electronic states (69 atoms): 1,296 s on 16 vCPUs (Intel Xeon).", "RPBE single points on 2 structures in our DFT code, with a search for lower electronic states (69 atoms): 938 s on 16 vCPUs (Intel Xeon 6975P-C).", "r²SCAN+rVV10 force constants by finite differences in our DFT code, 3 runs (69 atoms): 1,891 to 3,058 s each on 16 vCPUs (Intel Xeon)."]}